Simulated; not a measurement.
{"formula": "Gd2RuGa6", "space_group": "Fm-3m", "property": "Mössbauer parameters", "of": {"nucleus": "99Ru"}, "method": {"name": "r²SCAN", "program": "dft", "known_error": "In our tests its isomer shifts missed 11 measured ones by 0.06 mm/s on average, of a range of 1.9."}, "notes": ["The parameters are for atoms at rest. Velocities are for the γ ray of 89.4 keV. The coupling is eQVzz, for the excited level's tabulated quadrupole moment Q of +231 mb (Stone, IAEA, INDC(NDS)-0833, 2021).", "The hyperfine field rests on the calculated magnetic order, leaves out its orbital and dipolar parts, which can be as large, and isn't given as a value. In our tests on two oxides, with parallel spins, it was 0.9 and 2.9 times the measured one.", "The isomer shift is against Ru metal, from the density at the nucleus by a straight line that is fitted to the measured shifts of 11 sites. Four of those are complex ions, which we calculated in salts of our own choice. We haven't compared this nucleus's calculated couplings with measured ones.", "Spin–orbit coupling is left out, which can move the gradients at and beside Gd. In our tests it moved some heavy elements' by next to nothing, and Bi's in Bi₂Se₃ by over half.", "The gradients are those of the magnetic state, whose order, uneven filling of the orbitals or slight distortion can give a site a gradient or an asymmetry that the structure's symmetry forbids.", "The remaining notes are on the crystal's structure and ground state.", "r²SCAN can choose the wrong magnetic order in a metal."], "values": {"sites": {"Ru": {"isomer_shift_mm_per_s": -0.5, "quadrupole_coupling_mm_per_s": null, "contact_hyperfine_field_T": null}}}, "structure": {"cell": {"a": 8.746}, "sites": [["Gd", "8c", 0.25, 0.25, 0.25], ["Ru", "4a", 0, 0, 0], ["Ga", "24e", 0.2841, 0, 0]], "relaxed_in": "r²SCAN", "starting_structure": "a guess, made by putting other elements into another crystal's structure, and relaxing or resizing it with learned potentials"}, "ground_state": {"method": "r²SCAN", "program": "dft", "energy_above_hull_meV_per_atom": 32, "magnetic_order": "antiferromagnetic"}, "notes_on_the_results": {"notes": ["At Ru the calculation gives a quadrupole coupling eQVzz of 0.00 mm/s, from Vzz = −0.020 along ⟨100⟩ (towards a neighbouring Ga) and η = 0 (a coarser mesh of k-points changes it by 0.01 mm/s), with Vzz in 10²¹ V/m². The mesh changes the quadrupole coupling by more than its size, so it isn't given as a value.", "At Ru the calculation gives a contact hyperfine field of zero.", "By Löwdin's projections, Ru's d orbitals hold 7.54 electrons, and dxy + dx²−y² − (dxz + dyz)/2 − dz² is 0.00, with z along the axis of Vzz. These counts move charge from anions to cations, so they compare only between sites with like neighbours, and to about 0.03 electron. A positive imbalance makes Vzz more positive, but uneven p orbitals, which aren't counted, often outweigh it.", "The structure's symmetry would allow no gradient at Ru, but the magnetic order, or a distortion too slight to be shown, breaks that symmetry."]}, "run_times": {"this_property": ["r²SCAN single point with electric field gradients, 2 runs (18 atoms, spin-polarised): 29 s (576 k-points) and 34 s (256 k-points) on 16 vCPUs.", "r²SCAN single point (18 atoms, 256 k-points, spin-polarised): 39 s on 16 vCPUs (Intel Xeon).", "Together these used 27 vCPU-minutes."]}}